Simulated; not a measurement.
{"formula": "La2NiPt4Ga3", "space_group": "P-4m2", "property": "optical response and colour of a metal", "method": {"name": "r²SCAN", "program": "dft", "known_error": "In our tests on 21 metals, its reflectance near 633 nm missed the measured one by 4 percentage points in the median, but by 19 to 28 in copper, TiN and AuAl₂, and in an earlier test by 38 in VN."}, "notes": ["The spectrum is that of independent particles, without local fields or spin–orbit coupling. The free electrons' damping isn't calculated, but taken as 0.1 eV. The transitions between bands are smeared by 0.1 eV, and their lifetimes, which would smooth peaks and dips, are left out.", "A reflectance is a flat surface's at normal incidence, and the colour is that of its mirror reflection in daylight. They and ε are means over polarisations. The film is free-standing and has that mean ε, and the sunlight is AM1.5G. The sphere is far smaller than the wavelength, and a value for a range is a mean over photon energy.", "r²SCAN misplaces the f levels of La, so the transitions from or to them are unreliable.", "The lowest plasmon is taken as the first energy at which ε₁ rises through zero with an ε₂ under 2, or under 5 if that zero is sharp. The strongest peak of energy loss can lie far higher. Over 8 eV ε₁ often grazes zero, so the plasmon can be many eV wide, and another zero could have counted. Its energy hasn't been tested against measurement."], "values": {"unscreened_plasma_energy_of_free_electrons_eV": 3.38, "least_unscreened_plasma_energy_over_polarisations_eV": 2.56, "polarisation_of_plasmon_and_onset": "across c", "lowest_plasmon_eV": 13.51, "interband_onset_eV": null, "reflectance_percent": {"450 nm": 45, "550 nm": 55, "633 nm": 61, "650 nm": 63}, "permittivity_at_633_nm": {"ε1": -7.7, "ε2": 15}, "interband_ε2": {"0.5 eV": 97, "0.75 eV": 52, "1 eV": 40, "1.25 eV": 32, "1.5 eV": 28, "2 eV": 15, "3 eV": 9.1, "5 eV": 8.3}, "plasmonic_quality_−ε1/ε2_at_633_nm": 0.49, "colour_CIELAB": {"L*": 79, "a*": 3, "b*": 10, "C*": 10}, "sunlight_absorbed_by_an_opaque_piece_percent": 40, "daylight_through_a_10_nm_film_percent": 33, "width_of_hyperbolic_range_eV": 0.0, "absorption_of_a_small_sphere_in_water_um2_per_um3": {"400 to 700 nm": 22, "700 to 1350 nm": 4.7}, "mean_interband_ε2_from_800_to_2500_nm": 46}, "structure": {"cell": {"a": 4.175, "c": 10.853}, "sites": [["La", "2g", 0, 0.5, 0.2391], ["Ni", "1a", 0, 0, 0], ["Pt", "1c", 0.5, 0.5, 0.5], ["Pt", "1d", 0, 0, 0.5], ["Pt", "2g", 0, 0.5, 0.864], ["Ga", "1b", 0.5, 0.5, 0], ["Ga", "2g", 0, 0.5, 0.632]], "relaxed_in": "r²SCAN", "starting_structure": "a calculated one from the Alexandria database"}, "ground_state": {"method": "r²SCAN", "program": "dft", "energy_above_hull_meV_per_atom": 36, "magnetic_order": "none"}, "notes_on_the_results": {"notes": ["The free electrons' plasma energy is 3.38 eV (3.7 across c and 2.6 along c). The plasmon is given for light polarised across c, where the crystal conducts best. That polarisation's ε₁ first rises through zero at 3.07 eV, but with an ε₂ of 9.5 that is too damped to count as a plasmon. The lowest zero that is sharp, or has little loss, is the plasmon at 13.51 eV.", "Up to 8 eV, the mean ε₂ of the transitions between bands has a local peak of 11 at 4.0 eV. For light polarised across c, the ε₂ of the transitions between bands is already over 1 at 0.3 eV, the lowest energy that is looked at, so no onset is given. A clear window, in which it stays under 1 just above the plasmon, is looked for only where the plasmon lies under 5 eV.", "At 633 nm, depending on the polarisation, it reflects 63% across c and 58% along c, a contrast of 4 points by the unrounded values.", "The absorption of a small sphere of it in water has no strong, clear peak between 0.5 and 5 eV, but rises to 57 μm² per μm³ by 5 eV. The sphere's plasmon needs ε₁ near −3.5 and a small ε₂.", "From 4.49 eV to 5.15 eV, ε₁ is negative for one polarisation and positive for another, and that is the widest of several such stretches. But to count as hyperbolic it has to be larger in size than ε₂ in both, and no such range is 0.05 eV wide. Within that stretch it comes nearest at 4.96 eV, where ε is −0.64 + 7.6i across c and 0.83 + 9.6i along c."]}, "run_times": {"this_property": ["r²SCAN single point with independent-particle optics (10 atoms, 324 k-points, 162-point k-mesh for the optics, 184 bands, k·p interpolation between the k-points): 2.5 min on 4 vCPUs (AMD EPYC)."]}}